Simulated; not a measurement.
{"formula": "MgHfAuZn", "space_group": "F-43m", "property": "Mössbauer parameters", "of": {"nucleus": "197Au"}, "method": {"name": "r²SCAN", "program": "dft", "known_error": "In our tests on ten salts, and no alloy, its splittings missed the measured ones by 0.4 mm/s on average, and by as much where they were small."}, "notes": ["The parameters are for atoms at rest. They are calculated with harder PAW data than usual. Velocities are for the γ ray of 77.3 keV.", "The line was fitted to shifts from −1.47 to +2.45 mm/s, so one outside that range may be further off.", "The values leave out spin–orbit coupling."], "values": {"sites": {"Au": {"isomer_shift_mm_per_s": null, "quadrupole_splitting_mm_per_s": 0}}}, "structure": {"cell": {"a": 6.573}, "sites": [["Mg", "4a", 0, 0, 0], ["Hf", "4b", 0.5, 0.5, 0.5], ["Au", "4c", 0.25, 0.25, 0.25], ["Zn", "4d", 0.75, 0.75, 0.75]], "relaxed_in": "r²SCAN", "starting_structure": "a calculated one from the Alexandria database"}, "ground_state": {"method": "r²SCAN", "program": "dft", "energy_above_hull_meV_per_atom": 44, "magnetic_order": "none"}, "notes_on_the_results": {"notes": ["At Au the isomer shift comes out as +5.21 mm/s.", "By Löwdin's projections, Au's d orbitals hold 9.59 electrons. These counts move charge from anions to cations, so they compare only between sites with like neighbours, and to about 0.03 electron.", "The isomer shift is against a source in Pt, from the density at the nucleus by a straight line that is fitted to the measured shifts of 12 sites. It misses those by nearly a fifth of their range, so the shift isn't given as a value."]}, "run_times": {"this_property": ["r²SCAN single point with electric field gradients, 2 runs (4 atoms, 800 eV cutoff): 50 s (18×18×18 k-mesh) and 1.8 min (24×24×24 k-mesh) on 4 vCPUs (AMD EPYC).", "r²SCAN single point (4 atoms, 14×14×14 k-mesh): 17 s on 4 vCPUs (AMD EPYC).", "Together these used 12 vCPU-minutes."]}}